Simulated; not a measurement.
{"formula": "CuGaTeSe", "space_group": "Cc", "property": "Seebeck coefficient against doping and temperature", "of": {"carriers": "holes"}, "method": {"name": "Boltzmann equation at a constant relaxation time, on HSE06's bands with spin–orbit coupling, as our own script fitted them to its levels and r²SCAN's", "program": "The DFT code and BoltzTraP2 26.3.1", "known_error": "In our tests on 16 doped crystals with gaps under 1 eV in r²SCAN, it missed 66 measured coefficients by 20 μV/K in the median, and nine in ten by under 70."}, "notes": ["BoltzTraP2 interpolated the bands from 346 k-points that symmetry leaves distinct, and misses further points near the edges by about 1 meV.", "Each mass is that of one parabolic band with as many holes and the same conductivity or Seebeck coefficient.", "The values without an axis are for grains of all orientations side by side. In so low a symmetry the axes are the conductivity's principal ones, which are found anew at each doping and temperature.", "While one sign of carrier conducts, the coefficient depends on how the relaxation time changes with energy, and not on its length. The second set of values has scattering in proportion to the density of states, which in doped crystals missed measurements by more, nearly always falling short, and sometimes had the wrong sign.", "Doping only moves the Fermi level in the static crystal's bands, which is crude at 10²¹ per cm³. Phonon drag and polarons are left out, and whether the crystal can be so doped or so heated isn't calculated.", "The remaining notes are on the crystal's structure and ground state.", "r²SCAN+rVV10 puts Cu's and Ag's filled d levels too high, so such a compound's gap is typically 0.6 to 1.1 eV too narrow, and can close."], "structure": {"cell": {"a": 8.189, "b": 8.187, "c": 7.026, "beta": 125.01}, "sites": [["Cu", "4a", 0, 0.138, 0], ["Ga", "4a", 0.0242, 0.3854, 0.4995], ["Te", "4a", 0.1337, 0.1195, 0.7503], ["Se", "4a", 0.1417, 0.3725, 0.2492]], "relaxed_in": "r²SCAN+rVV10", "starting_structure": "a calculated one from the Open Quantum Materials Database"}, "values": {"net_doping_per_cm3": [1e+18, 1e+19, 1e+20, 1e+21], "seebeck_coefficient_microvolt_per_K": {"300 K": [420, 242, 110, 40], "600 K": [559, 365, 191, 78], "900 K": [636, 439, 253, 113]}, "seebeck_coefficient_with_scattering_by_density_of_states_microvolt_per_K": {"300 K": [300, 131, 54, 12], "600 K": [442, 253, 107, 26], "900 K": [519, 330, 157, 43]}, "seebeck_coefficient_by_axis_microvolt_per_K": {"best conducting": {"300 K": [394, 222, 110, 41], "600 K": [553, 361, 193, 80], "900 K": [637, 441, 256, 115]}, "second": {"300 K": [437, 255, 110, 39], "600 K": [564, 368, 191, 77], "900 K": [636, 439, 251, 110]}, "third": {"300 K": [439, 255, 108, 39], "600 K": [561, 365, 190, 78], "900 K": [634, 437, 252, 112]}}, "conductivity_over_relaxation_time_1e18_per_ohm_m_s": {"300 K": [0.057, 0.53, 4.6, 38], "600 K": [0.047, 0.47, 4.4, 37], "900 K": [0.043, 0.42, 4.1, 36]}, "conductivity_over_relaxation_time_by_axis_1e18_per_ohm_m_s": {"best conducting": {"300 K": [0.072, 0.63, 5.0, 43], "600 K": [0.053, 0.52, 4.8, 42], "900 K": [0.047, 0.47, 4.6, 41]}, "second": {"300 K": [0.05, 0.49, 4.6, 36], "600 K": [0.045, 0.45, 4.3, 35], "900 K": [0.041, 0.41, 4.0, 34]}, "third": {"300 K": [0.048, 0.47, 4.3, 34], "600 K": [0.043, 0.43, 4.0, 33], "900 K": [0.039, 0.39, 3.8, 32]}}, "undoped_seebeck_coefficient_microvolt_per_K": {"900 K": -446}, "undoped_seebeck_coefficient_with_scattering_by_density_of_states_microvolt_per_K": {"900 K": -701}, "undoped_seebeck_coefficient_by_axis_microvolt_per_K": {"best conducting": {"900 K": -455}, "second": {"900 K": -459}, "third": {"900 K": -420}}, "undoped_conductivity_over_relaxation_time_1e18_per_ohm_m_s": {"900 K": 0.0015}, "undoped_conductivity_over_relaxation_time_by_axis_1e18_per_ohm_m_s": {"best conducting": {"900 K": 0.0017}, "second": {"900 K": 0.0015}, "third": {"900 K": 0.0014}}, "undoped_carriers_of_each_sign_per_cm3": {"900 K": 7300000000000000.0}, "fermi_level_below_the_valence_band_top_eV": {"300 K": [-0.05, 0.01, 0.11, 0.36], "600 K": [-0.18, -0.06, 0.08, 0.35], "900 K": [-0.34, -0.16, 0.03, 0.32]}, "conductivity_mass_in_electron_masses": {"300 K": [0.5, 0.53, 0.61, 0.75], "600 K": [0.6, 0.61, 0.64, 0.77], "900 K": [0.66, 0.66, 0.69, 0.79]}, "seebeck_mass_in_electron_masses": {"300 K": [0.56, 0.63, 0.87, 1.3], "600 K": [0.83, 0.85, 0.96, 1.4], "900 K": [1.0, 1.0, 1.1, 1.4]}, "highest_power_factor_over_relaxation_time_1e10_W_per_m_K2_s": {"300 K": 5.9, "600 K": 23, "900 K": 45}, "doping_at_that_power_factor_per_cm3": {"300 K": 9e+20, "600 K": 1e+21, "900 K": 1e+21}, "seebeck_coefficient_at_that_power_factor_microvolt_per_K": {"300 K": 41, "600 K": 78, "900 K": 113}, "with_a_coefficient_of_at_least_100_microvolt_per_K": {"highest_power_factor_over_relaxation_time_1e10_W_per_m_K2_s": {"300 K": 5.6, "600 K": 21}, "doping_at_that_power_factor_per_cm3": {"300 K": 1e+20, "600 K": 5e+20}, "seebeck_coefficient_at_that_power_factor_microvolt_per_K": {"300 K": 101, "600 K": 101}}, "gap_of_these_bands_eV": 1.26}, "ground_state": {"method": "r²SCAN+rVV10", "program": "dft", "energy_above_hull_meV_per_atom": 14, "magnetic_order": "none"}, "notes_on_the_results": {"notes": ["The bands are r²SCAN's, corrected by a fit to HSE06's own levels at 39 k-points. Near the edges the fit misses a point that is left out of it by about 3 meV, on average.", "The bands have a gap of 1.26 eV, against a gap of 0.61 eV in r²SCAN with spin–orbit coupling.", "Within 0.3 eV of their top, the valence bands have maxima at Γ (one valley) and at Γ (one valley, 0.07 eV lower).", "The undoped values hang on the gap, and the coefficient above all on the assumption that electrons and holes have the same relaxation time. At 900 K they hold only for a perfect crystal, since a real one's defects can outnumber so few carriers. At 300 and 600 K the gap is too wide for the sums to give them.", "The highest power factor is sought among the dopings of 10¹⁷ to 10²¹ per cm³ that give the coefficient the carriers' own sign, and leave the Fermi level within 0.5 eV of the gap. At 600 and 900 K it is still rising at one of those limits. At 300 and 600 K its coefficient is under 100 μV/K in size, so the carriers' own conduction of heat would leave a poor thermoelectric."]}, "run_times": {"this_property": ["r²SCAN single point, 2 runs (8 atoms): 7 s (60 k-points) and 16 s (200 k-points) on 4 vCPUs (AMD EPYC).", "r²SCAN single point with band energies (8 atoms, 128 k-points, bands at 172 k-points): 19 s on 16 vCPUs (AMD EPYC).", "r²SCAN single point with band energies (8 atoms, 128 k-points, bands at 5 k-points): 12 s on 4 vCPUs (AMD EPYC).", "r²SCAN+SOC single point with band energies, 10 runs (8 atoms, 100 k-points): from 24 s (bands at 9 k-points) to 52 s (bands at 68 k-points) on 16 vCPUs (AMD EPYC), summing to 6.0 min.", "Gaussian-process model of a hybrid's correction to the bands, 3 runs: 2 to 3 s each on 4 vCPUs (AMD EPYC), summing to 8 s.", "HSE06+SOC single point with band energies, 2 runs (8 atoms, 16 k-points, light settings): 3.2 min (bands at 13 k-points) and 3.5 min (bands at 18 k-points) on 16 vCPUs (AMD EPYC).", "BoltzTraP2, band interpolation and Boltzmann transport (8 atoms, 14 bands, 346 irreducible k-points): 34 s on 4 vCPUs (AMD EPYC).", "BoltzTraP2, band interpolation and search for valleys (8 atoms, 14 bands, 346 irreducible k-points): 25 s on 4 vCPUs (AMD EPYC).", "Together these used 3.6 vCPU-hours."]}}